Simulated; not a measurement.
{"formula": "Pd3AuAl4", "space_group": "R3", "property": "Mössbauer parameters", "of": {"nucleus": "197Au"}, "method": {"name": "r²SCAN", "program": "dft", "known_error": "Those of linear gold(I) were 11 to 38% too small, and those of square-planar gold(III) up to 1.9 mm/s off, most of all where the measured one is near zero."}, "notes": ["Spin–orbit coupling is left out, which can move the gradients at and beside Au. In our tests it moved some heavy elements' by next to nothing, and Bi's in Bi₂Se₃ by over half.", "The line was fitted to shifts from −1.47 to +2.45 mm/s, so one outside that range may be further off."], "values": {"sites": {"Au": {"isomer_shift_mm_per_s": null, "quadrupole_splitting_mm_per_s": -0.22, "Vzz_1e21_V_per_m2": -2.11, "asymmetry": 0, "Vzz_axis": "along c (towards a neighbouring Al)"}}}, "structure": {"cell": {"a": 6.941, "c": 8.51}, "sites": [["Pd", "9b", 0.0337, 0.7645, 0], ["Au", "3a", 0, 0, 0.5344], ["Al", "3a", 0, 0, 0.2231], ["Al", "9b", 0.0996, 0.3996, 0.4402]], "relaxed_in": "r²SCAN", "starting_structure": "a guess, made by putting other elements into another crystal's structure, and relaxing or resizing it with learned potentials"}, "ground_state": {"method": "r²SCAN", "program": "dft", "energy_above_hull_meV_per_atom": 0, "magnetic_order": "none"}, "notes_on_the_results": {"notes": ["The parameters are for atoms at rest. Velocities are for the γ ray of 77.3 keV. The splitting has the sign of eQVzz, for the ground level's tabulated quadrupole moment Q of +547 mb (Stone, IAEA, INDC(NDS)-0833, 2021).", "At Au the isomer shift comes out as +2.77 mm/s.", "By Löwdin's projections in the DFT code, Au's d orbitals hold 9.55 electrons, and dxy + dx²−y² − (dxz + dyz)/2 − dz² is +0.02, with z along the axis of Vzz. These counts move charge from anions to cations, so they compare only between sites with like neighbours, and to about 0.03 electron. A positive imbalance makes Vzz more positive, but uneven p orbitals, which aren't counted, often outweigh it.", "The isomer shift is against a source in Pt, from the density at the nucleus by a straight line that is fitted to the measured shifts of 12 sites. It misses those by nearly a fifth of their range, so the shift isn't given as a value."]}, "run_times": {"this_property": ["r²SCAN single point with electric field gradients (8 atoms, 3,456 k-points): 6.4 min on 4 vCPUs (Intel Xeon).", "r²SCAN single point with electric field gradients on a coarser k-mesh as a check (8 atoms, 1,458 k-points): 84 s on 4 vCPUs (Intel Xeon).", "r²SCAN single point (8 atoms, 686 k-points): 26 s on 4 vCPUs (AMD EPYC).", "Together these used 33 vCPU-minutes."]}}